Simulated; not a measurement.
{"formula": "SrTi4O8", "space_group": "C2/m", "property": "magnetic ordering temperature, exchange couplings and magnons", "method": {"name": "r²SCAN linear response, with a classical Monte Carlo", "program": "The DFT code and UppASD 6.0.2"}, "notes": ["These values belong to the calculated collinear order, which may well not be the real one, and another order would have others.", "The spins are turned slightly, with all the electrons free to relax, and the energy is mapped on E = −Σ J e·e over pairs of unit vectors, so a positive J favours parallel spins.", "The response leaves out the U with which the crystal was relaxed.", "The model leaves out anisotropy, which can hold a collinear order against a small gain.", "The Curie–Weiss temperature is much rougher than an ordering temperature, and can have the wrong sign where couplings compete.", "A coupling's neighbours are the number of such pairs that an atom of its first site has, on average.", "An element's sites are numbered as they come in the structure.", "The remaining notes are on the crystal's structure and ground state.", "r²SCAN+U can choose the wrong magnetic order, or give one to a crystal that really has none.", "A U can give moments to a compound with one d electron that really has none, as it does the metal SrVO₃, and VO₂, whose ions really pair.", "With a U, an order of the d orbitals can distort a crystal far more than it really does."], "caution": "Some of these results are doubtful; see the notes after them.", "structure": {"cell": {"a": 10.42, "b": 5.98, "c": 6.841, "beta": 119.35}, "sites": [["Sr", "2a", 0, 0, 0], ["Ti", "2c", 0, 0, 0.5], ["Ti", "2d", 0, 0.5, 0.5], ["Ti", "4f", 0.25, 0.25, 0.5], ["O", "4i", 0.2201, 0, 0.6626], ["O", "4i", 0.2681, 0, 0.3236], ["O", "8j", 0.0346, 0.2509, 0.3248]], "relaxed_in": "r²SCAN+U (U = 1.4 eV on Ti)", "starting_structure": "a calculated one from the Alexandria database"}, "values": {"neel_temperature_K": null, "mean_field_temperature_K": null, "curie_weiss_temperature_K": 184, "model_keeps_the_order": false, "magnon_bandwidth_meV": null, "mean_spins_with_what_they_induce_μB": {"Ti2": 1.21, "Ti1": 0.91}, "chief_couplings": [{"pair": "Ti2–Ti1", "distance_Å": 2.99, "neighbours": 2, "spins": "parallel", "J_meV": 20.5}, {"pair": "Ti2–Ti1", "distance_Å": 5.21, "neighbours": 2, "spins": "opposed", "J_meV": 4.9}, {"pair": "Ti2–Ti2", "distance_Å": 5.98, "neighbours": 2, "spins": "parallel", "J_meV": 3.7}, {"pair": "Ti1–Ti1", "distance_Å": 5.98, "neighbours": 2, "spins": "parallel", "J_meV": -9.2}, {"pair": "Ti1–Ti1", "distance_Å": 6.01, "neighbours": 4, "spins": "opposed", "J_meV": 1.0}, {"pair": "Ti1–Ti1", "distance_Å": 6.84, "neighbours": 2, "spins": "parallel", "J_meV": -0.8}]}, "ground_state": {"method": "r²SCAN+U", "program": "dft", "energy_above_hull_meV_per_atom": 89, "magnetic_order": "antiferromagnetic", "kind_of_order_is_decided_in_this_method": false}, "notes_on_the_results": {"notes": ["In this calculation it is an insulator, with a gap of 0.17 eV. That is judged on a k-mesh, between whose points so narrow a gap may close.", "All of one atom's couplings add up to: Ti2 +34.6, Ti1 +6.63 meV. In such a sum each counts as positive where it favours this order. The model fades them out between 7 and 14 Å, and each sum is of the faded ones, though the chief couplings are given whole. In the model, parallel spins lie 13 meV per spin below this order, with the structure held.", "Cooled in UppASD, the model ends in another collinear order, 14 meV per spin below this order. That gain is 56.9% of the cooled state's energy. In that state the Ti2–Ti1 pairs at 5.21 Å that are opposed in this order have a mean cosine of +1.00, and the Ti1–Ti1 pairs at 6.01 Å that are opposed in this order have a mean cosine of +1.00.", "In a classical Monte Carlo (UppASD) the cooled state orders at 79 K, against 190 K in mean field. Since that state isn't the collinear order that was calculated, neither of its temperatures is given as a value. Couplings from small turns may not hold so far from the calculated order, so they suggest only that turning some spins would lower it.", "The response is on a k-mesh of 72 points, with a smearing of 0.05 eV. The DFT code warned that this smearing is too wide for a gap on that mesh, so the couplings may be far from those at 0 K.", "With the same couplings, quantum spins that all had one S would have mean-field and Curie–Weiss temperatures (S + 1)/S times as large as these classical ones. But the model's moments differ in size, and if the real spins do too, no such factor holds.", "The remaining notes are on the crystal's structure and ground state.", "The crystal's relaxation began in space group R-3m with 13 atoms in the primitive cell, and didn't keep that symmetry.", "The magnetic order is undecided, since the states that were compared may fill their orbitals differently.", "Against the structure on which the magnetic orders were first compared, the lowest one's relaxation strains the crystal by up to 1.6% and shifts atoms by up to 0.10 Å."]}, "run_times": {"this_property": ["r²SCAN single point (26 atoms, 48 k-points, spin-polarised, light settings): 34 s on 16 vCPUs (AMD EPYC).", "r²SCAN single point with exchange couplings (26 atoms, 72 k-points, spin-polarised): 3.6 min on 16 vCPUs (Intel Xeon).", "UppASD, classical Heisenberg Monte Carlo temperature scan with the model's ground state (4 spins and 264 couplings per cell, supercells of some thousands of spins): 4.0 min on 2 vCPUs (AMD EPYC).", "Together these used 74 vCPU-minutes."]}}